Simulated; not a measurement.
{"formula": "CoRh2Te4", "space_group": "C2/m", "property": "plasma frequency and Fermi velocity", "method": {"name": "r²SCAN", "program": "The DFT code and BoltzTraP2 26.3.1", "known_error": "In our tests on 28 metals, its plasma frequencies missed the measured ones by 13% in the median and were mostly too high, most of all in the magnets Fe and FeSn, at 1.7 and 2.6 times the measured."}, "notes": ["BoltzTraP2 interpolated the bands from 551 irreducible k-points. The sums over the Fermi surface are at 300 K, without spin–orbit coupling. The plasma frequency is Drude's, unscreened. All electrons are taken to have one mean free path λ, which isn't calculated. Correlations that make electrons heavier are left out.", "These are the figures of the magnetic order that is given, and can change much with that order.", "The remaining notes are on the crystal's structure and ground state.", "r²SCAN can give a metal moments that are too large, or that the real one lacks, and can choose the wrong order.", "r²SCAN puts the magnetic metals Cr, Fe and Co too low in energy beside many of their compounds, so this crystal's energy above the hull may be too high."], "structure": {"cell": {"a": 12.915, "b": 4.039, "c": 6.971, "beta": 121.99}, "sites": [["Co", "2a", 0, 0, 0], ["Rh", "4i", 0.2529, 0, 0.2607], ["Te", "4i", 0.1279, 0, 0.4634], ["Te", "4i", 0.372, 0, 0.0374]], "relaxed_in": "r²SCAN", "starting_structure": "a calculated one from the Alexandria database"}, "values": {"plasma_frequency_eV": 2.35, "rms_fermi_velocity_1e5_m_per_s": 4.3, "resistivity_times_mean_free_path_1e-16_ohm_m2": 40.0, "lowest_plasma_frequency_eV": 1.62, "highest_plasma_frequency_eV": 3.08, "resistivity_times_mean_free_path_along_best_axis_1e-16_ohm_m2": 22.0, "resistivity_times_mean_free_path_along_worst_axis_1e-16_ohm_m2": 81.5}, "ground_state": {"method": "r²SCAN", "program": "dft", "energy_above_hull_meV_per_atom": 67, "magnetic_order": "antiferromagnetic"}, "notes_on_the_results": {"notes": ["The plasma frequency is 3.08 eV along b, 2.12 at 12° from [10−1] and 1.62 at 26° from [101], with a root mean square of 2.35. On their own k-mesh, these sums have 0.25 states per eV and atom at the Fermi level.", "The resistivity times λ is 22.0 × 10⁻¹⁶ Ω m² along b, 57.7 at 12° from [10−1] and 81.5 at 26° from [101], with a harmonic mean of 40.0."]}, "run_times": {"this_property": ["r²SCAN single point with band energies, 6 runs (14 atoms, 288 k-points, spin-polarised): from 42 s (bands at 82 k-points) to 99 s (bands at 320 k-points) on 16 vCPUs (AMD EPYC), summing to 7.0 min.", "BoltzTraP2, band interpolation and Boltzmann transport, 3 runs (14 atoms, 14 bands): from 3 s (82 irreducible k-points) to 5 s (198 irreducible k-points) on 4 vCPUs, summing to 12 s.", "Together these used 1.9 vCPU-hours."]}}